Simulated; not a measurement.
{"formula": "BiCuIO6", "space_group": "C2/c", "property": "relaxed structure and formation energy", "method": {"name": "r²SCAN", "program": "dft", "known_error": "On oxides and halides in our tests, it missed measured formation enthalpies by 0.07 eV per atom and volumes by 1% on average. Its competing phases and elements may have used any of our builds. Put on one zero, their energies agreed within 0.13 meV per atom in nine of ten, but about one magnetic run in fifty ended in another state."}, "notes": ["A learned potential took the relaxation's first steps, and DFT finished it. No distortion of lower symmetry was looked for, except any that an order of spins or orbitals brings, so the crystal may be unstable against one.", "The values with spin–orbit coupling rest on a further run, with no atom moved and the spins started along c. All the others leave it out. In our tests on four compounds of Pb, formation energies lay 0.12 eV per atom below measured enthalpies on average without the coupling, and 0.03 below with it.", "The hull is built from a list of measured and predicted phases of these elements, in the same method. Most of those were relaxed by a learned potential and then loosely by DFT, which in a few left the potential's cell as it was.", "In our tests the cohesive energies of 22 transition metals missed by 0.4 eV per atom on average, and a compound carries its elements' errors in proportion.", "Without spin–orbit coupling, which lowers free atoms of Tl, Pb, Bi and Po, the cohesive energy is too high.", "A label such as O1 counts that element's sites, in the structure's order.", "Our list of phases has no other structure of this formula, so none was compared.", "r²SCAN can choose the wrong magnetic order, or give one to a crystal that really has none."], "caution": "Some of these results are doubtful; see the notes after them.", "values": {"formation_energy_eV_per_atom": -0.694, "energy_above_hull_meV_per_atom": 6, "cohesive_energy_eV_per_atom": 3.41, "band_gap_eV": 0.99, "gap_is_direct": false, "least_direct_gap_eV": 1.08, "density_g_per_cm3": 7.03, "volume_Å3_per_atom": 13.0, "magnetic_order": "antiferromagnetic", "kind_of_order_is_decided_in_this_method": false, "net_moment_μB_per_formula_unit": 0.0, "formation_energy_with_spin_orbit_eV_per_atom": -0.624, "band_gap_with_spin_orbit_eV": 0.93, "dimensions_of_bonding": 3, "is_polar": false, "nearest_neighbours_Å": {"I–O": 1.86, "Cu–O": 1.98, "Bi–O": 2.34}, "neighbours": {"Bi": "6 O (2 at 2.34, 2 at 2.39 and 2 at 2.40 Å) [BiO₆ octahedron]", "Cu": "6 O (2 at 1.98, 2 at 1.99 and 2 at 2.26 Å) [CuO₆ octahedron, uneven bonds, angles 75 to 98°]", "I": "6 O (2 at 1.86 and 4 at 1.91 Å) [IO₆ octahedron, angles 82 to 96°]", "O1": "1 I at 1.91 Å, 1 Cu at 1.98 Å (I–O–Cu 99°) and 1 Bi at 2.40 Å", "O2": "1 I at 1.86 Å, 1 Cu at 2.26 Å and 1 Bi at 2.34 Å", "O3": "1 I at 1.91 Å, 1 Cu at 1.99 Å (I–O–Cu 103°) and 1 Bi at 2.39 Å"}, "shortest_distances_of_other_pairs_Å": {"Bi–Cu": 3.79}, "lowest_mixture_of_other_formulas": [{"formula": "BiO(IO3)", "space_group": "Pca2_1", "share_of_atoms": 0.667, "formation_energy_eV_per_atom": -0.788, "structure_is_from": "the Materials Project"}, {"formula": "Cu3O4", "space_group": "P2_1/c", "share_of_atoms": 0.259, "formation_energy_eV_per_atom": -0.668, "structure_is_by_analogy": true}, {"formula": "O2", "space_group": "C2/m", "share_of_atoms": 0.074, "formation_energy_eV_per_atom": -0.028, "structure_is_from": "the Materials Project"}], "energy_above_that_mixture_meV_per_atom": 6}, "structure": {"cell": {"a": 5.383, "b": 8.832, "c": 9.851, "beta": 91.82}, "sites": [["Bi", "4a", 0, 0, 0], ["Cu", "4e", 0, 0.326, 0.25], ["I", "4e", 0, 0.6613, 0.25], ["O", "8f", 0.1279, 0.4988, 0.3589], ["O", "8f", 0.1482, 0.1984, 0.8671], ["O", "8f", 0.2006, 0.1692, 0.3494]], "relaxed_in": "r²SCAN", "before_relaxation": {"source": "a calculated one from the Alexandria database", "space_group": "P-31c", "cell": {"a": 5.295, "c": 9.929}, "sites": [["Bi", "2b", 0, 0, 0], ["Cu", "2c", "1/3", "2/3", 0.25], ["I", "2d", "2/3", "1/3", 0.25], ["O", "12i", 0.0229, 0.3785, 0.6408]]}}, "notes_on_the_results": {"notes": ["The lowest orders lie so close that the rougher and the final runs rank them differently, so the kind of order isn't decided.", "The crystal's relaxation began in space group P-31c with 18 atoms in the primitive cell, and didn't keep that symmetry.", "Through its 6 O, Bi shares corners with 6 Cu and 6 I. Through its 6 O, Cu shares edges with 3 I, and corners with 6 Bi. Through its 6 O, I shares edges with 3 Cu, and corners with 6 Bi.", "The formation energy is relative to rhombohedral Bi, fcc Cu, solid I₂ and O₂ molecules.", "Against the structure on which the magnetic orders were first compared, the lowest one's relaxation strains the crystal by up to 3.5% and shifts atoms by up to 0.15 Å.", "The band gap is indirect, from Γ to the zone-boundary point k = (0.5, 0.5, 0). The least direct gap lies at the zone-boundary point k = (0, 1, 0.5). Here k is in the reciprocal axes of the conventional cell.", "Spin–orbit coupling changes the gap by at most a third, and on average narrows the direct gaps by under a third of the least one, so the bands are taken not to be inverted by it.", "Without a U, the gap in r²SCAN of a compound with moments on an open d shell can be several times too narrow."]}, "run_times": {"relaxation_and_ground_state": ["The learned potential PET-MAD, first guess at the structure, which DFT may not use (18 atoms): 17 s on 4 vCPUs (AMD EPYC).", "r²SCAN single point, 3 runs (18 atoms): from 11 s (150 k-points, light settings) to 13 s (108 k-points, spin-polarised, light settings) on 4 vCPUs (Intel Xeon), summing to 36 s.", "r²SCAN single point, 19 runs (spin-polarised): from 4 s (18 atoms, 150 k-points, light settings) to 3.7 min (36 atoms, 90 k-points) on 16 vCPUs, summing to 12 min.", "r²SCAN relaxation, 5 runs (spin-polarised): from 18 s (18 atoms, 196 k-points, 6 steps) to 3.3 min (36 atoms, 90 k-points, 8 steps) on 16 vCPUs, summing to 6.4 min.", "r²SCAN single point with band energies, 3 runs (18 atoms, spin-polarised): from 13 s (180 k-points, bands at 18 k-points) to 1.7 min (180 k-points, bands at 146 k-points) on 16 vCPUs, summing to 2.4 min.", "r²SCAN+SOC single point with band energies, 2 runs (18 atoms, 60 k-points): 47 s (bands at 10 k-points) and 82 s (with a search for the band edges over many further k-points) on 16 vCPUs (Intel Xeon).", "Together these used 6.1 vCPU-hours."]}}